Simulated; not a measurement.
{"formula": "KPt2S3", "space_group": "R-3m", "property": "point defect", "of": {"defect": "As on S's site"}, "method": {"name": "r²SCAN supercell at one k-point, searched from several starting structures in PBEsol, corrected for its size, and set against HSE06's band edges", "program": "VASP 6.6.1, with our DFT code for the band edges and the permittivity, and pydefect 0.10.1 for the correction", "known_error": "Twenty-four acceptors' levels were 0.26 eV from measured ones on average, and mostly too deep; formation energies were 0.5 eV off for Schottky and Frenkel pairs, nearly all in halides, and a like calculation of neutral oxygen vacancies was 0.8 eV off."}, "notes": ["Charges from +1 to −1 were calculated, in a supercell of 48 atoms whose images lie 10.4 Å apart. There, at one mean-value k-point, away from Γ, VASP relaxed eight defect structures with PBEsol, and then, with r²SCAN, the best at each charge that the defect held. A relaxation stops, often at its first step in the second functional, once it is predicted to gain under 4 meV more in the first or 8 meV in the second, and that gain is counted. One that runs out of steps may have up to 50 meV left. The size correction (after Kumagai and Oba) uses a static permittivity of 5.4 to 13.2 by axis.", "Only the nearest neighbours are listed, so longer bonds may be left out.", "The remaining notes are on the crystal's structure and ground state.", "The gap in r²SCAN is typically 20 to 30% too narrow, by our tests."], "values": {"host_band_gap_eV": 2.12, "stable_charges": [1, 0, -1], "transition_levels": [{"charges": "+1/0", "above_valence_band_eV": 0.59, "below_conduction_band_eV": 1.53}, {"charges": "0/-1", "above_valence_band_eV": 1.08, "below_conduction_band_eV": 1.04}], "formation_energy_with_fermi_level_at_valence_band_top_eV": {"+1": 0.7, "0": 1.29, "-1": 2.36}, "formation_energy_with_fermi_level_in_mid_gap_eV": 1.29, "growth_for_these_energies": {"favours_the_defect": "most", "chemical_potentials_from_elements_at_0_K_eV": {"As": -0.77, "S": -0.85}, "in_equilibrium_with": ["solid K₂Pt₅S₆ (structure by analogy)", "solid K₂PtS₂ from the Materials Project", "solid PtAs₂ from the Materials Project"]}, "unpaired_electrons": {"+1": 0, "0": 1, "-1": 0}, "capture_of_a_carrier": {"charge_before": -1, "captures": "hole", "zero_phonon_line_eV": 1.08, "relaxation_energy_eV": 0.26, "mean_phonon_energy_meV": 19, "huang_rhys_factor": 13.6, "classical_barrier_to_nonradiative_capture_eV": 0.64, "emission_peak_if_radiative_eV": 0.82, "emission_width_at_300_K_eV": 0.28}}, "structure": {"cell": {"a": 7.087, "c": 19.208}, "sites": [["K", "6c", 0, 0, 0.194], ["Pt", "3a", 0, 0, 0], ["Pt", "9e", 0.5, 0, 0], ["S", "18h", 0.1704, 0.8296, 0.0613]], "relaxed_in": "r²SCAN", "starting_structure": "a measured one from the Crystallography Open Database"}, "ground_state": {"method": "r²SCAN", "program": "our DFT code", "energy_above_hull_meV_per_atom": 0, "magnetic_order": "none"}, "notes_on_the_results": {"notes": ["Aligned by the mean electrostatic potential, HSE06's valence-band top lies 0.47 eV below r²SCAN's, and its conduction-band bottom 0.25 eV above r²SCAN's, whose gap is 1.40 eV with the supercell's settings. These values leave out spin–orbit coupling, which narrows the ground state's gap by 0.10 eV. Unless it is said below, a deep level stays put while those edges move, so its depth changes by that edge's shift.", "At a charge of −1, it has 3 Pt at 2.43 to 2.51 Å, where S had 3 Pt at 2.34 to 2.40 Å. At a charge of 0, with one unpaired electron and 49% of the atoms' spin on one As and two Pt, it has 3 Pt at 2.36 to 2.45 Å, where S had 3 Pt at 2.34 to 2.40 Å. At a charge of +1, it has 3 Pt at 2.32 to 2.40 Å, where S had 3 Pt at 2.34 to 2.40 Å.", "At a charge of −1 the defect can capture a hole from the valence-band top, which frees 1.08 eV. The atoms then move, by 3.6 amu^½ Å in mass-weighted distance, and give 0.26 eV to phonons, so the emission peaks at 0.82 eV. Of that relaxation, 0.07 eV is the correction for the cell's size, mostly for the ions' polarisation beyond it. The motion and its forces are only those within the cell. By the forces that set off that motion, the phonons' mean energy is 19 meV, and so the Huang–Rhys factor is 14. That makes the band 0.17 eV wide at half its height in the cold, and 0.28 eV at 300 K. The two states' parabolas cross 0.64 eV up, which is the classical barrier to capture without light. Any error in HSE06's gap passes into these energies. Stiff modes rule the phonons' mean energy, so the Huang–Rhys factor is a lower bound. In our tests in GaN, this method's emission peaks were 0.15 to 0.9 eV too low."]}, "run_times": {"this_property": ["Our DFT code, r²SCAN single point (12 atoms, 50 k-points): 4 s on 4 vCPUs (Intel Xeon 6975P-C).", "Our DFT code, HSE06 single point (12 atoms, 4×4×4 k-mesh): 22 s on 16 vCPUs (AMD EPYC).", "Our DFT code, r²SCAN single point with band energies (12 atoms, 4×4×4 k-mesh, bands at 4 k-points): 9 s on 4 vCPUs (Intel Xeon).", "Our DFT code, r²SCAN DFPT Γ-point phonons, permittivity and Born charges with their ground state (12 atoms, 108 k-points, further k-points of its own for the field's response): 56 s on 16 vCPUs (AMD EPYC).", "pydefect, finite-size charge corrections, 8 runs: 2 to 3 s each on 4 vCPUs (AMD EPYC), summing to 18 s.", "Its runs, timed or not, include those on the perfect crystal, and any on an element, but not those behind its hull of competing phases."]}}